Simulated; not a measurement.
{"formula": "Ce15B8N25", "space_group": "R-3c", "property": "a calculation that gave no result", "of": "relaxed structure and ground state", "method": {"name": "HSE06+D3", "program": "The DFT code and perhaps", "in_general": "The crystal is relaxed with density functional theory in a plane-wave PAW code, using HSE06+D3, with spin. That is HSE06, a hybrid functional with a quarter of exact exchange at short range, with the D3(BJ) correction for dispersion forces. DFT starts from a learned potential's guess (PET-MAD or PET-OMat) where that lies near the starting structure, and from the starting structure too where the guess goes far. A few collinear magnetic orders are tried wherever a moment survives, and the relaxation keeps the starting symmetry unless such an order lowers it. All this is at 0 K, for perfectly ordered crystals, without zero-point energy, spin–orbit coupling or a Hubbard U. Here r²SCAN+rVV10 relaxes each crystal first and searches its magnetic orders. HSE06+D3 then relaxes it again on a coarser k-mesh, and its energy is corrected to the usual mesh by the change that r²SCAN+rVV10 shows between the two. That leaves an error of about 2 meV per atom in an insulator, and up to 20 in a metal. Where both functionals give a crystal no moments and a gap of over 0.15 eV, and r²SCAN+rVV10 shows that the coarser mesh displaces its structure, that is corrected in the same way. D3's coefficients go by a smooth count of each atom's neighbours, in which each is weighed by its distance against the two covalent radii. That can be far from the usual coordination number, which therefore doesn't show whether they are steady. In many salts of Tl⁺, In⁺, Ge²⁺ and Mo⁶⁺ the count falls enough, as the cell swells, for the coefficients to grow. That can give a false, swollen minimum, as in rock-salt TlCl, where Tl's six bonds count as fewer than three. Its volume comes out 19% above r²SCAN+rVV10's. A ground state's report says so where that may have happened."}, "notes": ["Its times may leave out other runs that it had begun."], "structure": {"relaxed_in": null, "starting_structure": "a measured one from the Crystallography Open Database", "before_relaxation": {"space_group": "R-3c", "cell": {"a": 14.5, "c": 21.155}, "sites": [["Ce", "18e", 0.1494, 0, 0.25], ["Ce", "36f", 0.0018, 0.2597, 0.8373], ["Ce", "36f", 0.0161, 0.158, 0.0719], ["B", "12c", 0, 0, 0.165], ["B", "36f", 0.029, 0.469, 0.626], ["N", "6b", 0, 0, 0], ["N", "36f", 0.003, 0.207, 0.957], ["N", "36f", 0.0077, 0.4833, 0.4203], ["N", "36f", 0.0147, 0.1063, 0.8333], ["N", "36f", 0.044, 0.453, 0.821]]}}, "notes_on_the_results": {"notes": ["It was stopped before it finished."]}, "run_times": {"this_calculation": ["The learned potential PET-MAD, first guess at the structure, which DFT may not use (96 atoms): 20 s on 4 vCPUs (AMD EPYC).", "r²SCAN+rVV10 single point, 37 runs (96 atoms): from 1.8 min (32 k-points, light settings) to 2.5 h (72 k-points, spin-polarised) on 16 vCPUs, summing to 14 h.", "r²SCAN+rVV10 single point, 71 runs (96 atoms, spin-polarised): from 18 min to 4.7 h (both of those: 32 k-points, light settings) on 32 vCPUs, summing to 97 h.", "r²SCAN+rVV10 relaxation, 3 runs (96 atoms, 50 k-points): from 16 min (8 steps) to 1.8 h (spin-polarised, 8 steps) on 16 vCPUs (AMD EPYC), summing to 3.0 h.", "r²SCAN+rVV10 relaxation (96 atoms, 50 k-points, spin-polarised, 11 steps): 11 h on 32 vCPUs (AMD EPYC).", "r²SCAN+rVV10 single point, with its SCF unconverged, 71 runs (96 atoms, spin-polarised): from 8.3 min (3×3×3 k-mesh) to 1.8 h (32 k-points, light settings) on 16 vCPUs, summing to 51 h.", "r²SCAN+rVV10 single point, with its SCF unconverged, 2 runs (96 atoms, 108 k-points, spin-polarised): 1.7 to 6.0 h each on 32 vCPUs.", "r²SCAN+rVV10 relaxation, with its SCF unconverged, 2 runs (96 atoms, 50 k-points, spin-polarised): 41 to 62 min each on 32 vCPUs (AMD EPYC).", "r²SCAN+rVV10 relaxation, with its SCF unconverged (96 atoms, 50 k-points, spin-polarised): 54 min on 16 vCPUs (AMD EPYC).", "r²SCAN+rVV10 relaxation, out of memory (96 atoms, 50 k-points, spin-polarised): 17 s on 32 vCPUs (Intel Xeon).", "r²SCAN+rVV10 single point, out of memory, 2 runs (96 atoms, spin-polarised): 5 s (72 k-points) and 17 s (108 k-points) on 32 vCPUs (AMD EPYC).", "r²SCAN+U single point, with its SCF unconverged, 30 runs (96 atoms, spin-polarised): from 16 min (3×3×3 k-mesh) to 2.1 h (32 k-points, light settings) on 16 vCPUs, summing to 34 h.", "r²SCAN+U single point, with its SCF unconverged, 58 runs (96 atoms, spin-polarised): from 30 min to 2.0 h (both of those: 32 k-points, light settings) on 32 vCPUs, summing to 54 h.", "r²SCAN+U single point, 87 runs (96 atoms, spin-polarised): from 8.3 min to 4.4 h (both of those: 32 k-points, light settings) on 32 vCPUs, summing to 185 h.", "r²SCAN+U single point, 13 runs (96 atoms): from 5.0 min (32 k-points, light settings) to 1.7 h (3×3×3 k-mesh, spin-polarised) on 16 vCPUs, summing to 5.9 h.", "r²SCAN+U search for the lowest filling of the orbitals (96 atoms, 4 k-points, spin-polarised, light settings): 21 min on 32 vCPUs (AMD EPYC).", "r²SCAN+U search for the lowest filling of the orbitals, 2 runs (96 atoms, 4 k-points, spin-polarised, light settings): 6.5 to 30 min each on 16 vCPUs (Intel Xeon).", "r²SCAN+U single point, out of memory, 6 runs (96 atoms, spin-polarised): from 2 s (32 k-points, light settings) to 12 s (108 k-points) on 32 vCPUs, summing to 33 s.", "PBEsol+U single point, 4 runs (96 atoms, spin-polarised): from 17 min to 66 min (both of those: 4 k-points) on 16 vCPUs (Intel Xeon), summing to 3.4 h.", "HSE06+D3 single point, with its SCF unconverged, 6 runs (96 atoms, 4 k-points, spin-polarised): 13 to 45 min each on 32 vCPUs, summing to 2.5 h.", "HSE06+D3 single point, 5 runs (96 atoms, 4 k-points, spin-polarised): 54 min to 4.9 h each on 32 vCPUs, summing to 13 h.", "PBEsol+U single point, with its SCF unconverged, 6 runs (96 atoms, spin-polarised): from 5.5 min to 66 min (both of those: 4 k-points) on 16 vCPUs, summing to 3.6 h.", "PBEsol+U search for the lowest filling of the orbitals, with its SCF unconverged, 4 runs (96 atoms, spin-polarised, light settings): from 7.2 min (2 k-points) to 11 min (4 k-points) on 4 vCPUs, summing to 36 min.", "HSE06+D3 relaxation, unfinished, 3 runs (96 atoms, 4 k-points, spin-polarised): 10 h each on 32 vCPUs, summing to 30 h.", "HSE06+D3 relaxation, 2 runs (96 atoms, 4 k-points, spin-polarised): 6.8 h (7 steps) and 9.9 h (13 steps) on 32 vCPUs (Intel Xeon).", "Together these used 15261 vCPU-hours."]}}